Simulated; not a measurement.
{"formula": "Ag2ZnSnS4", "space_group": "I-42m", "property": "point defect", "of": {"defect": "Ag on Zn's site"}, "method": {"name": "HSE06 supercell at one k-point, with the atoms held where r²SCAN left them after a search in PBEsol, and corrected for its size", "program": "VASP 6.6.1, with our DFT code for the band gap and the permittivities, and pydefect 0.10.1 for the correction", "known_error": "This sort of defect wasn't checked systematically, but donors' levels deeper than 0.1 eV were 0.3 eV from measured ones on average, and anion vacancies' 0.5 eV."}, "notes": ["Charges from +3 to −3 were calculated, in a supercell of 48 atoms whose images lie 10.6 Å apart. There, at one mean-value k-point, away from Γ, VASP relaxed 23 defect structures with PBEsol, and then, with r²SCAN, the best at each charge that the defect held. A relaxation stops, often at its first step in the second functional, once it is predicted to gain under 4 meV more in the first or 8 meV in the second, and that gain is counted. One that runs out of steps may have up to 50 meV left. The size correction (after Kumagai and Oba) uses a static permittivity of 8.8 to 10.3 by axis.", "Where Ag has a partly filled d or f shell, its levels are less sure, since its structures and spins are r²SCAN's, and a hybrid too can misplace such a shell.", "Only the nearest neighbours are listed, so longer bonds may be left out.", "The remaining notes are on the crystal's structure and ground state.", "A real form can lie above another if it is made at high pressure or temperature. DFT can also misrank two forms, as r²SCAN puts rutile above anatase, and hcp Co above bcc.", "r²SCAN puts Cu's and Ag's filled d levels too high, so such a compound's gap is typically 0.6 to 1.1 eV too narrow, and can close."], "caution": "The crystal's structure or ground state is in some doubt; see the notes after the results.", "values": {"host_band_gap_eV": 1.34, "stable_charges": [0, -1], "transition_levels": [{"charges": "0/-1", "above_valence_band_eV": 0.26, "below_conduction_band_eV": 1.08}]}, "structure": {"cell": {"a": 5.482, "c": 12.202}, "sites": [["Ag", "4d", 0, 0.5, 0.25], ["Zn", "2a", 0, 0, 0], ["Sn", "2b", 0, 0, 0.5], ["S", "8i", 0.2442, 0.2442, 0.1145]], "relaxed_in": "r²SCAN", "starting_structure": "a calculated one from the Materials Project"}, "ground_state": {"method": "r²SCAN", "program": "our DFT code", "energy_above_hull_meV_per_atom": 20, "magnetic_order": "none"}, "notes_on_the_results": {"notes": ["VASP then ran HSE06 on three of the defect's structures and on the perfect cell, with the atoms held. Those are the states that were stable in r²SCAN or might become so, and the hybrid hasn't tested any other charge. The valence-band top is the perfect cell's highest level, moved by r²SCAN's step from its k-point to the true top, and the gap of 1.3 eV is HSE06's by our DFT code. These values leave out spin–orbit coupling, which narrows the ground state's gap by 0.02 eV.", "As the Fermi level rises through the gap, the defect's charge goes from 0 to −1. (0/−1) lies 0.26 eV above the valence-band top and 1.08 eV below the conduction-band bottom. No positive state was found to be stable in the gap (though the crossing (+1/0) lies only 0.35 eV inside the valence band).", "Counting from the valence-band top, the study from r²SCAN's energies, in the same gap, has (0/−1) at 0.58 eV. Not all of that study's levels are settled.", "At a charge of −1, it has 4 S at 2.54 Å, where Zn had 4 S at 2.35 Å. At a charge of 0, with one unpaired electron and 36% of the atoms' spin on three S and one Ag, it has 4 S at 2.53 Å, where Zn had 4 S at 2.35 Å.", "The remaining notes are on the crystal's structure and ground state.", "The crystal lies 20 meV per atom above another structure of this formula, one from Alexandria in space group I-4."]}, "run_times": {"this_property": ["Our DFT code, HSE06 single point with band energies (8 atoms, 75 k-points, bands at 1 k-point): 33 s on 16 vCPUs (AMD EPYC).", "Our DFT code, r²SCAN single point with band energies (8 atoms, 147 k-points, bands at 4 k-points): 6 s on 4 vCPUs (AMD EPYC).", "Our DFT code, r²SCAN DFPT Γ-point phonons, permittivity and Born charges with their ground state (8 atoms, 200 k-points, 600-point k-mesh for the density and further k-points of its own for the field's response): 5.3 min on 4 vCPUs (Intel Xeon 6975P-C).", "pydefect, finite-size charge corrections, 27 runs: 2 to 3 s each on 4 vCPUs (AMD EPYC), summing to 65 s.", "Its runs, timed or not, include those on the perfect crystal, and the semilocal search for the defect's structures."]}}